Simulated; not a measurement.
{"formula": "CsCo2P2", "space_group": "I4/mmm", "property": "Bader charges", "method": {"name": "r²SCAN, with Bader's analysis of the density", "program": "our DFT code", "known_error": "In our tests on over 100 crystals, our DFT code's and VASP's mean charges of an element differed by 0.01 e in the median, and by about 0.3 e at most, in perchlorates, where our DFT code's match a calculation with all the electrons."}, "notes": ["A Bader charge is not an oxidation state: in a salt it's usually smaller, and in an alloy it also counts how the atoms share the space.", "Our own script averages the atoms' charges, and gives any maximum of the density on a bond between two like atoms of a non-metal or metalloid to those atoms.", "Electrons between the atoms, as in an electride, count as an atom's unless the density has a maximum there."], "values": {"mean_charges_e": {"Cs": 0.72, "Co": 0.18, "P": -0.54}, "mean_basin_volumes_Å3": {"Cs": 31.2, "Co": 11.9, "P": 21.6}}, "structure": {"cell": {"a": 3.67, "c": 14.594}, "sites": [["Cs", "2a", 0, 0, 0], ["Co", "4d", 0, 0.5, 0.25], ["P", "4e", 0, 0, 0.3309]], "relaxed_in": "r²SCAN", "starting_structure": "a calculated one from the Materials Cloud three-dimensional crystals database, as copied in the data set Massive Atomic Diversity"}, "ground_state": {"method": "r²SCAN", "program": "our DFT code", "energy_above_hull_meV_per_atom": 0, "magnetic_order": "none"}, "run_times": {"this_property": ["Our DFT code, r²SCAN single point with Bader charges (5 atoms, 1,125 k-points): 14 s on 4 vCPUs (AMD EPYC)."]}}